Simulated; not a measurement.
{"formula": "SrAu2F8", "space_group": "I422", "property": "phonon spectrum", "method": {"name": "harmonic phonons by finite displacements in r²SCAN", "program": "The DFT code for the forces and phonopy 4.13 for the dynamical matrices, with our own scripts for the force constants, their interpolation and the sums", "known_error": "In our tests of r²SCAN on insulators without moments, the highest optical frequency at Γ, without any longitudinal shift, was typically 1.3% from the measured one (91 crystals) and the entropy at 298 K 1.2% (62), with nine in ten within about 6 and 4%, but one soft polar mode was 30% too low. Those tests had phonopy's usual interpolation, and not this one, which hasn't been tested against measurement. It's least sure for the softest sound waves, which it can make too stiff or too soft, and so for the displacements, above all in layers, chains or molecules."}, "notes": ["The force constants are from frozen waves at 4 distinct wavevectors, on a superlattice that is at least 11 Å across.", "The LO–TO splitting is from Born charges and ε∞ found by perturbation theory with r²SCAN.", "The optical frequencies at Γ are without the shift of the longitudinal modes.", "The sums over the modes are given whether or not the crystal survives to each temperature, and leave out anharmonicity and thermal expansion.", "An instability between the calculated wavevectors could be missed, as could a weak one to a uniform strain.", "The Debye temperature is that of a Debye spectrum with the same mean frequency, and can lie far from the usual one, which rests on the sound waves.", "Wavevectors q are in the reciprocal axes of the conventional cell.", "The values leave out spin–orbit coupling.", "The remaining notes are on the crystal's structure and ground state.", "In our tests on compounds of Rh, Ir, Pd, Pt or Au with oxygen or a halogen, the gap in r²SCAN was typically 30 to 50% narrower than HSE06's, which may itself be too wide."], "caution": "The crystal's structure or ground state is in some doubt; see the notes after the results.", "values": {"has_imaginary_modes": false, "highest_frequency_cm-1": 634, "optical_frequencies_at_gamma_cm-1": [45, 79, 79, 82, 82, 119, 135, 135, 140, 160, 160, 203, 204, 217, 234, 239, 249, 249, 258, 266, 266, 269, 548, 548, 572, 576, 576, 579, 580, 582], "highest_longitudinal_frequency_at_gamma_cm-1": 633, "frequencies_at_zone_boundary_cm-1": {"q = (1/2, 0, 1/2)": [32, 44, 53, 62, 67, 70, 79, 89, 104, 113, 127, 157, 165, 185, 189, 207, 209, 250, 250, 251, 252, 257, 260, 269, 271, 547, 548, 571, 573, 581, 583, 596, 607], "q = (1/2, 1/2, 0)": [36, 50, 53, 57, 66, 75, 75, 82, 98, 125, 132, 163, 168, 171, 198, 207, 224, 245, 247, 251, 254, 256, 261, 264, 268, 543, 554, 576, 576, 579, 580, 587, 600], "q = (0, 0, 1)": [43, 43, 48, 56, 56, 61, 89, 89, 101, 101, 138, 144, 185, 185, 208, 212, 214, 240, 248, 249, 253, 253, 260, 260, 274, 545, 545, 577, 578, 580, 584, 584, 634]}, "dispersion_cm-1": {"(ζ, 0, 0)": {"ζ = 0": [0, 0, 0, 45, 79, 81, 82, 85, 119, 135, 139, 140, 160, 168, 203, 204, 217, 234, 239, 249, 254, 258, 266, 269, 286, 548, 549, 572, 576, 579, 580, 582, 613], "ζ = 1/2*": [41, 45, 48, 63, 63, 71, 85, 88, 100, 107, 137, 158, 162, 185, 188, 202, 218, 245, 249, 251, 255, 256, 261, 265, 274, 544, 547, 570, 577, 581, 590, 593, 603], "ζ = 1": [43, 43, 48, 56, 56, 61, 89, 89, 101, 101, 138, 144, 185, 185, 208, 212, 214, 240, 248, 249, 253, 253, 260, 260, 274, 545, 545, 577, 578, 580, 584, 584, 634]}, "(ζ, ζ, 0)": {"ζ = 0": [0, 0, 0, 45, 79, 81, 82, 85, 119, 135, 139, 140, 160, 168, 203, 204, 217, 234, 239, 249, 254, 258, 266, 269, 286, 548, 549, 572, 576, 579, 580, 582, 613], "ζ = 1/4*": [23, 31, 50, 54, 73, 75, 82, 87, 98, 127, 132, 158, 166, 171, 195, 205, 218, 241, 242, 250, 255, 257, 265, 266, 278, 543, 551, 576, 577, 580, 582, 583, 607], "ζ = 1/2": [36, 50, 53, 57, 66, 75, 75, 82, 98, 125, 132, 163, 168, 171, 198, 207, 224, 245, 247, 251, 254, 256, 261, 264, 268, 543, 554, 576, 576, 579, 580, 587, 600]}, "(0, 0, ζ)": {"ζ = 0": [0, 0, 0, 45, 79, 79, 82, 82, 131, 135, 135, 140, 160, 160, 204, 217, 222, 234, 249, 249, 250, 258, 266, 266, 269, 548, 548, 572, 576, 576, 579, 582, 633], "ζ = 1/2*": [22, 26, 42, 47, 66, 73, 87, 87, 110, 120, 138, 140, 172, 179, 208, 208, 223, 235, 248, 250, 251, 255, 262, 265, 272, 544, 547, 574, 579, 580, 582, 582, 633], "ζ = 1": [43, 43, 48, 56, 56, 61, 89, 89, 101, 101, 138, 144, 185, 185, 208, 212, 214, 240, 248, 249, 253, 253, 260, 260, 274, 545, 545, 577, 578, 580, 584, 584, 634]}}, "density_of_states": {"bin_width_cm-1": 40, "percent_of_modes": [4, 16, 10, 6, 9, 7, 23, 0, 0, 0, 0, 0, 0, 6, 15, 3]}, "mean_frequency_cm-1": 261, "mean_frequency_by_element_cm-1": {"Sr": 134, "Au": 144, "F": 306}, "debye_temperature_of_the_mean_frequency_K": 501, "widest_gap_cm-1": 257, "branch_groups": [{"branches": 17, "range_cm-1": [0, 224], "kinetic_energy_percent": {"F": 56, "Au": 28, "Sr": 16}}, {"branches": 8, "range_cm-1": [234, 286], "kinetic_energy_percent": {"F": 90}}, {"branches": 2, "range_cm-1": [543, 554], "kinetic_energy_percent": {"F": 99}}, {"branches": 6, "range_cm-1": [570, 634], "kinetic_energy_percent": {"F": 89, "Au": 11}}], "zero_point_energy_meV_per_atom": 48.6, "vibrational_free_energy_meV_per_atom": {"50 K": 48, "100 K": 44, "200 K": 27, "298 K": 1, "600 K": -118, "1000 K": -332}, "vibrational_entropy_J_per_K_mol_atoms": {"50 K": 4.3, "100 K": 10.7, "200 K": 21.4, "298 K": 29.3, "600 K": 45.1, "1000 K": 57.5}, "isochoric_heat_capacity_J_per_K_mol_atoms": {"50 K": 6.5, "100 K": 12.3, "200 K": 18.3, "298 K": 21.1, "600 K": 23.8, "1000 K": 24.5}, "isochoric_specific_heat_at_298_K_J_per_g_K": 0.366, "mean_on_site_force_constant_N_per_m": {"Sr": 112, "Au": 578, "F": 145}, "rms_displacement_along_one_axis_at_298_K_Å": {"Sr": 0.117, "Au": 0.116, "F": 0.155}, "rms_displacement_along_one_axis_at_0_K_Å": {"Sr": 0.044, "Au": 0.036, "F": 0.07}, "rms_displacement_by_axis_at_298_K_Å": {"Sr": {"c": 0.108, "perpendicular to c": 0.121}, "Au": {"c": 0.129, "perpendicular to c": 0.109}, "F": {"c": 0.162, "perpendicular to c": 0.151}}}, "structure": {"cell": {"a": 5.729, "c": 11.086}, "sites": [["Sr", "2a", 0, 0, 0], ["Au", "4d", 0, 0.5, 0.25], ["F", "16k", 0.164, 0.3244, 0.8726]], "relaxed_in": "r²SCAN", "starting_structure": "a calculated one, made by putting other elements into a structure from the Materials Project or the Crystallography Open Database and relaxing it with the learned potential PET-OMat"}, "ground_state": {"method": "r²SCAN", "program": "dft", "energy_above_hull_meV_per_atom": 7, "magnetic_order": "none"}, "notes_on_the_results": {"notes": ["For the interpolation, each force constant, apart from the dipoles' part, which is summed by Ewald's method, is shared among its pair's periodic images, with weights that fall as the seventh power of their distance, and the shares are then adjusted to meet Born and Huang's conditions of rotational invariance and zero stress. That leaves the modes at the superlattice's own wavevectors as they were calculated.", "The zone's boundary is listed only where a wave doubles the cell. The softest mode there has 62% of its kinetic energy on Au, 24% on F and 14% on Sr, and moves the atoms mostly along c. F moves furthest.", "The dispersion's lines are in the reciprocal axes of the conventional cell, and run from Γ up to the wave that doubles the primitive cell. A point with * is interpolated, which is least sure for the lowest branches, and can make a real mode imaginary, or an imaginary one real. At ζ = 0 the longitudinal modes have their shift for that direction.", "The remaining notes are on the crystal's structure and ground state.", "The crystal lies 7 meV per atom above another structure of this formula, one built by analogy with a form of BaAu₂F₈, in space group I-4."]}, "run_times": {"this_property": ["r²SCAN single point, 11 runs (11 atoms, 128 k-points): 15 to 27 s each on 4 vCPUs (AMD EPYC), summing to 4.3 min.", "r²SCAN single point, 31 runs (22 atoms, 64 k-points): 9 to 26 s each on 16 vCPUs, summing to 7.9 min.", "r²SCAN DFPT permittivity and Born charges with their ground state (11 atoms, 75 k-points, further k-points of its own for the field's response): 12 s on 16 vCPUs (AMD EPYC).", "phonopy, phonon spectrum and thermal properties from given force constants (11 atoms): 3 s on 4 vCPUs (AMD EPYC).", "phonopy, phonon spectrum and thermal properties from given force constants (11 atoms): 12 s on 1 vCPU (Intel Xeon).", "phonopy, phonon density of states from given force constants (11 atoms): 4 s on 1 vCPU (Intel Xeon).", "phonopy, phonon dispersion from given force constants (11 atoms): 1 s on 1 vCPU (Intel Xeon).", "Together these used 2.5 vCPU-hours."]}}